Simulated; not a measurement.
{"formula": "Rb4Mg3SnCl12", "space_group": "Im-3m", "property": "Bader charges", "method": {"name": "r²SCAN+rVV10, with Bader's analysis of the density", "program": "our DFT code", "known_error": "In our tests on over 100 crystals, our DFT code's and VASP's mean charges of an element differed by 0.01 e in the median, and by about 0.3 e at most, in perchlorates, where our DFT code's match a calculation with all the electrons."}, "notes": ["Sites are numbered by element in the order of the structure's list, and are given only where an element's atoms differ by 0.05 e or more.", "A Bader charge is not an oxidation state: in a salt it's usually smaller, and in an alloy it also counts how the atoms share the space.", "Our own script averages the atoms' charges, and gives any maximum of the density on a bond between two like atoms of a non-metal or metalloid to those atoms.", "The values leave out spin–orbit coupling.", "The remaining notes are on the crystal's structure and ground state.", "The gap of a halide in r²SCAN+rVV10 is typically 25 to 35% too narrow, by our tests.", "With spin–orbit coupling a gap in r²SCAN+rVV10 is usually too narrow, so it needn't be nearer the real one than the gap without."], "values": {"mean_charges_e": {"Rb": 0.89, "Mg": 1.74, "Sn": 1.39, "Cl": -0.85}, "charges_of_unlike_sites_e": {"Cl1": -0.88, "Cl2": -0.82}, "mean_basin_volumes_Å3": {"Rb": 28.7, "Mg": 5.5, "Sn": 19.3, "Cl": 32.0}}, "structure": {"cell": {"a": 10.226}, "sites": [["Rb", "8c", 0.25, 0.25, 0.25], ["Mg", "6b", 0, 0.5, 0.5], ["Sn", "2a", 0, 0, 0], ["Cl", "12d", 0.25, 0, 0.5], ["Cl", "12e", 0.2654, 0, 0]], "relaxed_in": "r²SCAN+rVV10", "starting_structure": "a calculated one from the Alexandria database"}, "ground_state": {"method": "r²SCAN+rVV10", "program": "our DFT code", "energy_above_hull_meV_per_atom": 33, "magnetic_order": "none"}, "run_times": {"this_property": ["Our DFT code, r²SCAN+rVV10 single point with Bader charges (20 atoms, 5×5×5 k-mesh): 30 s on 4 vCPUs (Intel Xeon)."]}}